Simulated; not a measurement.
{"formula": "Ni2Pd4As3", "space_group": "Amm2", "property": "Bader charges", "method": {"name": "r²SCAN, with Bader's analysis of the density", "program": "our DFT code", "known_error": "In our tests on over 100 crystals, our DFT code's and VASP's mean charges of an element differed by 0.01 e in the median, and by about 0.3 e at most, in perchlorates, where our DFT code's match a calculation with all the electrons."}, "notes": ["Sites are numbered by element in the order of the structure's list, and are given only where an element's atoms differ by 0.05 e or more.", "A Bader charge is not an oxidation state: in a salt it's usually smaller, and in an alloy it also counts how the atoms share the space.", "Our own script averages the atoms' charges, and gives any maximum of the density on a bond between two like atoms of a non-metal or metalloid to those atoms.", "Electrons between the atoms, as in an electride, count as an atom's unless the density has a maximum there."], "structure": {"cell": {"a": 3.74, "b": 10.634, "c": 6.528}, "sites": [["Ni", "4d", 0, 0.1265, 0], ["Pd", "2a", 0, 0, 0.3842], ["Pd", "2b", 0.5, 0, 0.7283], ["Pd", "4e", 0.5, 0.2061, 0.3299], ["As", "2b", 0.5, 0, 0.1117], ["As", "4d", 0, 0.1719, 0.6434]], "relaxed_in": "r²SCAN", "starting_structure": "a calculated one from the Materials Project"}, "values": {"mean_charges_e": {"Ni": 0.18, "Pd": -0.04, "As": -0.07}, "charges_of_unlike_sites_e": {"Pd1": -0.1, "Pd2": -0.02, "Pd3": -0.02, "As1": -0.11, "As2": -0.05}, "mean_basin_volumes_Å3": {"Ni": 11.0, "Pd": 15.7, "As": 15.0}}, "ground_state": {"method": "r²SCAN", "program": "our DFT code", "energy_above_hull_meV_per_atom": 32, "magnetic_order": "none"}, "run_times": {"this_property": ["Our DFT code, r²SCAN single point with Bader charges (9 atoms, 704 k-points): 70 s on 4 vCPUs (AMD EPYC)."]}}